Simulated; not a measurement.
{"formula": "RbBF4", "space_group": "Pnma", "property": "electric field gradients and quadrupole couplings", "method": {"name": "r²SCAN", "program": "our DFT code", "known_error": "In our tests on 74 crystals, 83 quadrupole couplings of various elements lay typically 10% from the measured ones, and within 25% four times in five, though small ones can be far off."}, "notes": ["The gradients are for atoms at rest. Vzz is the tensor's principal value of largest size. A coupling is the size of eQVzz/h, for the isotope's tabulated quadrupole moment Q (Stone, IAEA, INDC(NDS)-0833, 2021). A site's number counts its element's sites in the structure's order.", "The remaining notes are on the crystal's structure and ground state.", "The gap of a halide in r²SCAN is typically 25 to 35% too narrow, by our tests."], "caution": "Some of these results are doubtful; see the notes after them.", "values": {"sites": {"Rb": {"Vzz_1e21_V_per_m2": -1.79, "asymmetry": 0.83, "isotope": "87Rb", "quadrupole_coupling_size_MHz": 5.77, "highest_NQR_line_MHz": 3.2}, "B": {"Vzz_1e21_V_per_m2": -0.132, "asymmetry": 0.73, "Vzz_axis": "at 21° to its shortest bond (to F)", "isotope": "11B", "quadrupole_coupling_size_MHz": 0.129, "highest_NQR_line_MHz": 0.07}, "F1": {"Vzz_1e21_V_per_m2": 14.3, "asymmetry": 0.01}, "F2": {"Vzz_1e21_V_per_m2": 14.5, "asymmetry": 0.0}, "F3": {"Vzz_1e21_V_per_m2": 13.9, "asymmetry": 0.01}}}, "structure": {"cell": {"a": 9.089, "b": 5.514, "c": 7.246}, "sites": [["Rb", "4c", 0.1858, 0.25, 0.1601], ["B", "4c", 0.0617, 0.25, 0.6934], ["F", "4c", 0.173, 0.25, 0.5599], ["F", "4c", 0.4228, 0.25, 0.8882], ["F", "8d", 0.0772, 0.0428, 0.8057]], "relaxed_in": "r²SCAN", "starting_structure": "a calculated one from the Materials Project"}, "ground_state": {"method": "r²SCAN", "program": "our DFT code", "energy_above_hull_meV_per_atom": 0, "magnetic_order": "none"}, "notes_on_the_results": {"notes": ["By Löwdin's projections, B's p orbital along the axis of Vzz holds 0.52 electrons, and the two across it 0.52 each on average. These counts move charge from anions to cations, so they compare only between sites with like neighbours, and to about 0.03 electron. In our tests an imbalance of under 0.2 electron followed the gradient poorly.", "Where the asymmetry is near 1, Vzz's sign and axis say little.", "The remaining notes are on the crystal's structure and ground state.", "Only estimates put some other structures of this formula higher, so one may still be lower. They rest partly on a stored DFT result in ABINIT's r²SCAN, shifted by a fit to the scale of our DFT code's r²SCAN, and partly on a structure that a learned potential relaxed, and DFT didn't."]}, "run_times": {"this_property": ["Our DFT code, r²SCAN single point with electric field gradients (24 atoms, 120 k-points): 8 s on 16 vCPUs (AMD EPYC).", "Our DFT code, r²SCAN single point (24 atoms, 120 k-points): 13 s on 16 vCPUs (AMD EPYC).", "Together these used 5.6 vCPU-minutes."]}}